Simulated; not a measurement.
{"formula": "C29H28O4", "space_group": "I-4", "property": "electric field gradients and quadrupole couplings", "method": {"name": "r²SCAN+rVV10", "program": "dft", "known_error": "In our tests on 74 crystals, 83 quadrupole couplings of various elements lay typically 10% from the measured ones, and within 25% four times in five, though small ones can be far off."}, "notes": ["The gradients are for atoms at rest. Vzz is the tensor's principal value of largest size. A coupling is the size of eQVzz/h, for the isotope's tabulated quadrupole moment Q (Stone, IAEA, INDC(NDS)-0833, 2021). A site's number counts its element's sites in the structure's order.", "Our tests had no ²H. Where water or a CH₃, NH₃ or NH₄ group turns, a measured coupling is an average, and can be far smaller.", "The remaining notes are on the crystal's structure and ground state.", "In a crystal of molecules, the gap in r²SCAN+rVV10 was typically 35 to 45% narrower than by G₀W₀ in our tests."], "structure": {"cell": {"a": 11.84, "c": 8.614}, "sites": [["C", "2a", 0, 0, 0], ["C", "8g", 0.0116, 0.3611, 0.4354], ["C", "8g", 0.014, 0.2824, 0.3154], ["C", "8g", 0.0199, 0.1046, 0.1], ["C", "8g", 0.0697, 0.8004, 0.3095], ["C", "8g", 0.0727, 0.6414, 0.5477], ["C", "8g", 0.1554, 0.8028, 0.4206], ["C", "8g", 0.1567, 0.7237, 0.5393], ["H", "8g", 0.0298, 0.179, 0.0257], ["H", "8g", 0.077, 0.425, 0.4393], ["H", "8g", 0.0808, 0.2865, 0.2296], ["H", "8g", 0.074, 0.5796, 0.6407], ["H", "8g", 0.0967, 0.094, 0.1695], ["H", "8g", 0.1312, 0.2185, 0.5864], ["H", "8g", 0.2233, 0.7266, 0.6257], ["O", "8g", 0.0751, 0.8825, 0.1997]], "relaxed_in": "r²SCAN+rVV10", "starting_structure": "a measured one from the Crystallography Open Database"}, "values": {"sites": {"C1": {"Vzz_1e21_V_per_m2": -0.23, "asymmetry": 0.0}, "C2": {"Vzz_1e21_V_per_m2": 3.05, "asymmetry": 0.08}, "C3": {"Vzz_1e21_V_per_m2": 1.97, "asymmetry": 0.25}, "C4": {"Vzz_1e21_V_per_m2": 4.15, "asymmetry": 0.22}, "C5": {"Vzz_1e21_V_per_m2": -3.68, "asymmetry": 0.14}, "C6": {"Vzz_1e21_V_per_m2": 2.21, "asymmetry": 0.3}, "C7": {"Vzz_1e21_V_per_m2": 2.31, "asymmetry": 0.25}, "C8": {"Vzz_1e21_V_per_m2": 3.11, "asymmetry": 0.09}, "H1": {"Vzz_1e21_V_per_m2": 2.61, "asymmetry": 0.06, "isotope": "2H", "quadrupole_coupling_size_MHz": 0.181, "highest_NQR_line_MHz": 0.138}, "H2": {"Vzz_1e21_V_per_m2": 2.87, "asymmetry": 0.06, "isotope": "2H", "quadrupole_coupling_size_MHz": 0.199, "highest_NQR_line_MHz": 0.152}, "H3": {"Vzz_1e21_V_per_m2": 2.88, "asymmetry": 0.09, "isotope": "2H", "quadrupole_coupling_size_MHz": 0.199, "highest_NQR_line_MHz": 0.153}, "H4": {"Vzz_1e21_V_per_m2": 2.93, "asymmetry": 0.07, "isotope": "2H", "quadrupole_coupling_size_MHz": 0.202, "highest_NQR_line_MHz": 0.155}, "H5": {"Vzz_1e21_V_per_m2": 2.61, "asymmetry": 0.09, "isotope": "2H", "quadrupole_coupling_size_MHz": 0.18, "highest_NQR_line_MHz": 0.139}, "H6": {"Vzz_1e21_V_per_m2": 2.87, "asymmetry": 0.07, "isotope": "2H", "quadrupole_coupling_size_MHz": 0.198, "highest_NQR_line_MHz": 0.152}, "H7": {"Vzz_1e21_V_per_m2": 2.87, "asymmetry": 0.06, "isotope": "2H", "quadrupole_coupling_size_MHz": 0.198, "highest_NQR_line_MHz": 0.152}, "O": {"Vzz_1e21_V_per_m2": 17.3, "asymmetry": 0.74, "Vzz_axis": "at 31° to its shortest bond (to C)", "isotope": "17O", "quadrupole_coupling_size_MHz": 10.7, "highest_NQR_line_MHz": 2.96}}}, "ground_state": {"method": "r²SCAN+rVV10", "program": "dft", "energy_above_hull_meV_per_atom": 198, "magnetic_order": "none"}, "notes_on_the_results": {"notes": ["By Löwdin's projections, O's p orbital along the axis of Vzz holds 1.25 electrons, and the two across it 1.73 each on average. These counts move charge from anions to cations, so they compare only between sites with like neighbours, and to about 0.03 electron. In our tests such counts followed large changes of a gradient, but not always those of about 10%."]}, "run_times": {"this_property": ["r²SCAN+rVV10 single point with electric field gradients (61 atoms, 96 k-points): 26 s on 16 vCPUs (Intel Xeon).", "r²SCAN+rVV10 single point (61 atoms, 96 k-points): 40 s on 16 vCPUs (Intel Xeon).", "Together these used 18 vCPU-minutes."]}}